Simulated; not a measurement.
{"formula": "Ba2SrBN3", "space_group": "P4/mmm", "property": "electric field gradients and quadrupole couplings", "method": {"name": "r²SCAN", "program": "dft", "known_error": "In our tests on 74 crystals, 83 quadrupole couplings of various elements lay typically 10% from the measured ones, and within 25% four times in five, though small ones can be far off."}, "notes": ["The gradients are for atoms at rest. Vzz is the tensor's principal value of largest size. A coupling is the size of eQVzz/h, for the isotope's tabulated quadrupole moment Q (Stone, IAEA, INDC(NDS)-0833, 2021). A site's number counts its element's sites in the structure's order.", "The remaining notes are on the crystal's structure and ground state.", "The gap in r²SCAN is typically 20 to 30% too narrow, by our tests."], "structure": {"cell": {"a": 4.027, "c": 8.561}, "sites": [["Ba", "2g", 0, 0, 0.2906], ["Sr", "1c", 0.5, 0.5, 0], ["B", "1d", 0.5, 0.5, 0.5], ["N", "1a", 0, 0, 0], ["N", "2h", 0.5, 0.5, 0.342]], "relaxed_in": "r²SCAN", "starting_structure": "a calculated one, made by putting other elements into a structure from the Materials Project or the Crystallography Open Database and relaxing it with the learned potential PET-OMat"}, "values": {"sites": {"Ba": {"Vzz_1e21_V_per_m2": 9.46, "asymmetry": 0.0, "isotope": "137Ba", "quadrupole_coupling_size_MHz": 54.0, "highest_NQR_line_MHz": 27.0}, "Sr": {"Vzz_1e21_V_per_m2": 9.81, "asymmetry": 0.0, "isotope": "87Sr", "quadrupole_coupling_size_MHz": 72.4, "highest_NQR_line_MHz": 12.1}, "B": {"Vzz_1e21_V_per_m2": -3.34, "asymmetry": 0.0, "Vzz_axis": "along c (towards a neighbouring N)", "isotope": "11B", "quadrupole_coupling_size_MHz": 3.28, "highest_NQR_line_MHz": 1.64}, "N1": {"Vzz_1e21_V_per_m2": -3.38, "asymmetry": 0.0, "isotope": "14N", "quadrupole_coupling_size_MHz": 1.67, "highest_NQR_line_MHz": 1.25}, "N2": {"Vzz_1e21_V_per_m2": -0.107, "asymmetry": 0.0, "isotope": "14N", "quadrupole_coupling_size_MHz": 0.053, "highest_NQR_line_MHz": 0.04}}}, "ground_state": {"method": "r²SCAN", "program": "dft", "energy_above_hull_meV_per_atom": 11, "magnetic_order": "none"}, "notes_on_the_results": {"notes": ["By Löwdin's projections, B's p orbital along the axis of Vzz holds 0.81 electrons, and the two across it 0.68 each on average. These counts move charge from anions to cations, so they compare only between sites with like neighbours, and to about 0.03 electron. In our tests an imbalance of under 0.2 electron followed the gradient poorly."]}, "run_times": {"this_property": ["r²SCAN single point with electric field gradients (7 atoms, 294 k-points): 6 s on 4 vCPUs (AMD EPYC).", "r²SCAN single point (7 atoms, 294 k-points): 7 s on 4 vCPUs (AMD EPYC).", "Together these used 52 vCPU-seconds."]}}